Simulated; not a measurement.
{"formula": "LiCrGe2O6", "space_group": "P2_1/c", "property": "the elastic constants, and the bulk, shear and Young's moduli", "method": {"name": "small strains, starting from the crystal as relaxed in rev-vdW-DF2", "program": "VASP 6.6.1", "run_in": "rev-vdW-DF2", "as_run": ["VASP strained the relaxed crystal, in rev-vdW-DF2."], "in_general": "The cell is strained slightly along each independent direction, its atoms are relaxed, and the elastic constants are read from the stresses, in the ground state's own method and magnetic order. The moduli are Hill's means for a dense polycrystal at 0 K. They say how a perfect crystal gives at first, and nothing of when it yields or breaks. Our DFT code, VASP or ABINIT gives the forces and stresses, and our own scripts fit the constants to them. Outside our DFT code they also relax the atoms, and they correct VASP's stress for its cutoff."}, "notes": ["VASP strained the relaxed crystal, in rev-vdW-DF2."], "values": {"bulk_modulus_in_GPa": 106, "shear_modulus_in_GPa": 57, "Young's_modulus_in_GPa": 146}, "structure": {"cell": {"a": 9.618, "b": 8.73, "c": 5.343, "beta": 103.08}, "sites": [["Li", "4e", 0.2423, 0.0124, 0.458], ["Cr", "4e", 0.2484, 0.6604, 0.4565], ["Ge", "4e", 0.0547, 0.1579, 0.8293], ["Ge", "4e", 0.4538, 0.1546, 0.2255], ["O", "4e", 0.1137, 0.1828, 0.1685], ["O", "4e", 0.1334, 0.506, 0.24], ["O", "4e", 0.1363, 0.667, 0.7374], ["O", "4e", 0.3562, 0.6649, 0.1786], ["O", "4e", 0.3815, 0.2044, 0.4943], ["O", "4e", 0.3865, 0.5292, 0.6666]], "relaxed_in": "rev-vdW-DF2", "starting_structure": "a measured one from the Crystallography Open Database"}, "notes_on_the_results": {"notes": ["Elastic constants in GPa (atoms relaxed under strains of about 1%, x along a and y in the plane of a and b): C₁₁ = 191, C₁₂ = 83.4, C₁₃ = 70.7, C₂₂ = 170, C₂₃ = 62.2, C₃₃ = 164, C₄₄ = 56.5, C₅₅ = 66.2, C₆₆ = 63.9, C₁₅ = 8.9, C₂₅ = 3.3, C₃₅ = −5.1, C₄₆ = 4.9.", "A polycrystal, by Hill's mean: bulk modulus 106 GPa, shear modulus 57.3 GPa, Young's modulus 146 GPa, Poisson's ratio 0.27."]}, "run_times": {"this_calculation": ["The learned potential PET-OMat, finite-difference Hessian to precondition DFT's relaxation, 9 runs (40 atoms): 23 to 35 s each on 4 vCPUs (AMD EPYC), summing to 4.3 min.", "VASP, rev-vdW-DF2 relaxation in a fixed cell for the elastic constants, 9 runs (40 atoms, 54 k-points, spin-polarised): from 20 min (2 steps) to 54 min (4 steps) on 32 vCPUs, summing to 5.6 h.", "Together these used 179 vCPU-hours."]}}